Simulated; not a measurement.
{"series": "Loss of an alkene from OiPr in Ti(OiPr)Z3, in the gas", "what_changes": "the ligand Z, which stays", "about": "These values are gathered from the members' own records, and the series may have further members that aren't given here. A pair of members is compared in the methods that have both. The methods disagree on it if two put it in opposite orders, each by more than any stated margin, and it's otherwise too close to tell if one is within that margin. Signs are counted likewise. A percentage is null where the mean size is within the margin. Agreement between methods doesn't show that they're right.", "quantities": [{"quantity": "the reaction's enthalpy at 298 K, in kJ/mol", "methods_and_checks": ["Single points, in Gaussian bases, on PBE0-D3(BJ) structures, with shared vibrational and spin–orbit terms. CCSD(T) is in a triple-zeta basis, with MP2's correction to quadruple zeta. A member may never have been made. The check that follows covers only the members that are marked as within it. On 16 measured enthalpies of reductive elimination (of H2, CH4, SiH4 or a halogen, mostly from groups 13 and 14), ωB97M-V is off by a mean of 11 kJ/mol (3.7%), and passes the marks that were set beforehand."], "members": [{"member": "TiCl3(OiPr) (Z = Cl)", "ωB97M-V": 87.2, "PBE0-D3(BJ)": 98.8, "r²SCAN-D4": 93.8, "ωB97M(2)": 97.5, "CCSD(T)": 93.7}, {"member": "Ti(NMe2)3(OiPr) (Z = NMe2, dimethylamido)", "ωB97M-V": 71.0, "PBE0-D3(BJ)": 81.7, "r²SCAN-D4": 75.7, "ωB97M(2)": 75.8, "CCSD(T)": 72.9}, {"member": "Ti(OMe)3(OiPr) (Z = OMe, methoxo)", "ωB97M-V": 69.4, "PBE0-D3(BJ)": 80.2, "r²SCAN-D4": 75.7, "ωB97M(2)": 74.5, "CCSD(T)": 71.9}, {"member": "Ti(OiPr)4 (Z = OiPr, isopropoxo)", "ωB97M-V": 71.6, "PBE0-D3(BJ)": 81.7, "r²SCAN-D4": 77.0, "ωB97M(2)": 76.2}], "agreement": {"margin": 4.0, "all methods": {"on_each_member's_sign": {"agree": 4, "disagree": 0}, "on_each_pair's_order": {"agree": 3, "disagree": 0, "too_close_to_tell": 3}}, "PBE0-D3(BJ) against ωB97M-V": {"on_each_member's_sign": {"agree": 4, "disagree": 0}, "on_each_pair's_order": {"agree": 3, "disagree": 0, "too_close_to_tell": 3}, "mean_difference": 10.8, "mean_absolute_difference_as_percent_of_the_mean_size": 14.4, "mean_absolute_difference_in_changes_between_members_as_percent_of_their_mean_size": 8.5}, "r²SCAN-D4 against ωB97M-V": {"on_each_member's_sign": {"agree": 4, "disagree": 0}, "on_each_pair's_order": {"agree": 3, "disagree": 0, "too_close_to_tell": 3}, "mean_difference": 5.75, "mean_absolute_difference_as_percent_of_the_mean_size": 7.7, "mean_absolute_difference_in_changes_between_members_as_percent_of_their_mean_size": 12.2}, "ωB97M(2) against ωB97M-V": {"on_each_member's_sign": {"agree": 4, "disagree": 0}, "on_each_pair's_order": {"agree": 3, "disagree": 0, "too_close_to_tell": 3}, "mean_difference": 6.2, "mean_absolute_difference_as_percent_of_the_mean_size": 8.3, "mean_absolute_difference_in_changes_between_members_as_percent_of_their_mean_size": 32.2}, "CCSD(T) against ωB97M-V": {"on_each_member's_sign": {"agree": 3, "disagree": 0}, "on_each_pair's_order": {"agree": 2, "disagree": 0, "too_close_to_tell": 1}, "mean_difference": 3.63, "mean_absolute_difference_as_percent_of_the_mean_size": 4.8, "mean_absolute_difference_in_changes_between_members_as_percent_of_their_mean_size": 25.8}}}, {"quantity": "the saddle point's enthalpy over the separate reactants at 298 K, in kJ/mol", "methods_and_checks": ["Single points, in Gaussian bases, on PBE0-D3(BJ) structures, with shared vibrational and spin–orbit terms. CCSD(T) is in a triple-zeta basis, with MP2's correction to quadruple zeta. A member may never have been made. The check that follows covers only the members that are marked as within it. A check on 9 measured activation energies (of β-hydride elimination from alkyls of B, Al and Ga, and of the decay of SiH4, Si2H6 and GeH4) missed its marks, as only 5 gave a saddle in PBE0. With ωB97M-V added for such saddles, 9 of the same cases give one, and ωB97M-V is off by a mean of 10 kJ/mol (6.3%), and most on Si2H6, whose saddle lies under its products. Its changes between like molecules are 83% off, and too few are clear for a verdict."], "members": [{"member": "TiCl3(OiPr) (Z = Cl)", "ωB97M-V": 191.5, "PBE0-D3(BJ)": 198.2, "r²SCAN-D4": 188.3, "ωB97M(2)": 186.4, "CCSD(T)": 199.2}, {"member": "Ti(NMe2)3(OiPr) (Z = NMe2, dimethylamido)", "ωB97M-V": 263.8, "PBE0-D3(BJ)": 258.6, "r²SCAN-D4": 241.6, "ωB97M(2)": 263.2, "CCSD(T)": 268.1}, {"member": "Ti(OMe)3(OiPr) (Z = OMe, methoxo)", "ωB97M-V": 245.8, "PBE0-D3(BJ)": 244.4, "r²SCAN-D4": 229.1, "ωB97M(2)": 242.4, "CCSD(T)": 249.6}, {"member": "Ti(OiPr)4 (Z = OiPr, isopropoxo)", "ωB97M-V": 246.1, "PBE0-D3(BJ)": 245.6, "r²SCAN-D4": 228.0, "ωB97M(2)": 242.8}], "agreement": {"margin": 4.0, "all methods": {"on_each_member's_sign": {"agree": 4, "disagree": 0}, "on_each_pair's_order": {"agree": 5, "disagree": 0, "too_close_to_tell": 1}}, "PBE0-D3(BJ) against ωB97M-V": {"on_each_member's_sign": {"agree": 4, "disagree": 0}, "on_each_pair's_order": {"agree": 5, "disagree": 0, "too_close_to_tell": 1}, "mean_difference": -0.1, "mean_absolute_difference_as_percent_of_the_mean_size": 1.5, "mean_absolute_difference_in_changes_between_members_as_percent_of_their_mean_size": 16.9}, "r²SCAN-D4 against ωB97M-V": {"on_each_member's_sign": {"agree": 4, "disagree": 0}, "on_each_pair's_order": {"agree": 5, "disagree": 0, "too_close_to_tell": 1}, "mean_difference": -15.1, "mean_absolute_difference_as_percent_of_the_mean_size": 6.4, "mean_absolute_difference_in_changes_between_members_as_percent_of_their_mean_size": 26.9}, "ωB97M(2) against ωB97M-V": {"on_each_member's_sign": {"agree": 4, "disagree": 0}, "on_each_pair's_order": {"agree": 5, "disagree": 0, "too_close_to_tell": 1}, "mean_difference": -3.1, "mean_absolute_difference_as_percent_of_the_mean_size": 1.3, "mean_absolute_difference_in_changes_between_members_as_percent_of_their_mean_size": 6.3}, "CCSD(T) against ωB97M-V": {"on_each_member's_sign": {"agree": 3, "disagree": 0}, "on_each_pair's_order": {"agree": 3, "disagree": 0}, "mean_difference": 5.27, "mean_absolute_difference_as_percent_of_the_mean_size": 2.3, "mean_absolute_difference_in_changes_between_members_as_percent_of_their_mean_size": 5.4}}}]}